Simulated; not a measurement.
{"formula": "Rh3ZnIn3", "space_group": "R-3m", "property": "optical response and colour of a metal", "method": {"name": "r²SCAN", "program": "dft", "known_error": "In our tests on 21 metals, its reflectance near 633 nm missed the measured one by 4 percentage points in the median, but by 19 to 28 in copper, TiN and AuAl₂, and in an earlier test by 38 in VN."}, "notes": ["The spectrum is that of independent particles, without local fields or spin–orbit coupling. The free electrons' damping isn't calculated, but taken as 0.1 eV. The transitions between bands are smeared by 0.1 eV, and their lifetimes, which would smooth peaks and dips, are left out.", "A reflectance is a flat surface's at normal incidence, and the colour is that of its mirror reflection in daylight. They and ε are means over polarisations. The film is free-standing and has that mean ε, and the sunlight is AM1.5G. The sphere is far smaller than the wavelength, and a value for a range is a mean over photon energy.", "These are the figures of the magnetic order that is given, and can change much with that order. The plasma energy and colour can be far off if the moments are false.", "The lowest plasmon is taken as the first energy at which ε₁ rises through zero with an ε₂ under 2, or under 5 if that zero is sharp. The strongest peak of energy loss can lie far higher. Over 8 eV ε₁ often grazes zero, so the plasmon can be many eV wide, and another zero could have counted. Its energy hasn't been tested against measurement."], "caution": "The crystal's structure or ground state is in some doubt; see the notes after the results.", "structure": {"cell": {"a": 8.815, "c": 5.479}, "sites": [["Rh", "9d", 0.5, 0, 0.5], ["Zn", "3a", 0, 0, 0], ["In", "9e", 0.5, 0, 0]], "relaxed_in": "r²SCAN", "starting_structure": "a calculated one from the Alexandria database"}, "values": {"unscreened_plasma_energy_of_free_electrons_eV": 3.95, "polarisation_of_plasmon_and_onset": "none, as they are those of the mean ε", "lowest_plasmon_eV": 12.3, "interband_onset_eV": null, "reflectance_percent": {"450 nm": 50, "550 nm": 60, "633 nm": 63, "650 nm": 63}, "permittivity_at_633_nm": {"ε1": -8.4, "ε2": 19}, "interband_ε2": {"0.5 eV": 69, "0.75 eV": 63, "1 eV": 31, "1.25 eV": 22, "1.5 eV": 25, "2 eV": 18, "3 eV": 6.6, "5 eV": 7.2}, "plasmonic_quality_−ε1/ε2_at_633_nm": 0.45, "colour_CIELAB": {"L*": 82, "a*": -1, "b*": 10, "C*": 10}, "sunlight_absorbed_by_an_opaque_piece_percent": 39, "daylight_through_a_10_nm_film_percent": 30, "width_of_hyperbolic_range_eV": 0.0, "absorption_of_a_small_sphere_in_water_um2_per_um3": {"400 to 700 nm": 26, "700 to 1350 nm": 5.5}, "mean_interband_ε2_from_800_to_2500_nm": 41}, "ground_state": {"method": "r²SCAN", "program": "dft", "energy_above_hull_meV_per_atom": 38, "magnetic_order": "ferromagnetic"}, "notes_on_the_results": {"notes": ["The free electrons' plasma energy is 3.95 eV (4.0 across c and 3.9 along c). The mean ε₁ first rises through zero at 3.30 eV, but with an ε₂ of 5.9 that is too damped to count as a plasmon. The lowest zero that is sharp, or has little loss, is the plasmon at 12.30 eV.", "Up to 8 eV, the mean ε₂ of the transitions between bands has local peaks of 76 at 0.6 eV, 9.2 at 4.8 eV and 9.1 at 6.3 eV. It is already over 1 at 0.3 eV, the lowest energy that is looked at, so no onset is given. A clear window, in which it stays under 1 just above the plasmon, is looked for only where the plasmon lies under 5 eV.", "Between 0.5 and 5 eV, a small sphere of it in water absorbs with its most prominent peak at 3.13 eV, where its cross-section for each volume is 47 μm² per μm³ and ε is −1.4 + 6.1i for the polarisation that absorbs most. The sphere's plasmon needs ε₁ near −3.5 and a small ε₂.", "From 6.26 eV to 6.35 eV, ε₁ is negative for one polarisation and positive for another, and that is the widest of several such stretches. But to count as hyperbolic it has to be larger in size than ε₂ in both, and no such range is 0.05 eV wide. Within that stretch it comes nearest at 6.32 eV, where ε is 0.37 + 8.9i across c and −0.44 + 9.7i along c.", "The remaining notes are on the crystal's structure and ground state.", "DFT often gives a metal weak moments that the real one lacks, so this one's may not be real."]}, "run_times": {"this_property": ["r²SCAN single point with independent-particle optics (7 atoms, 9×9×9 k-mesh, 106 bands, k·p interpolation between the k-points, spin-polarised): 2.4 min on 4 vCPUs (AMD EPYC)."]}}